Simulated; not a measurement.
{"material": "amorphous Ga₀.₇La₀.₃O₁.₅ on GaN", "family": "amorphous insulators on GaN and silicon carbide", "design": {"channel": "GaN", "host": "Ga", "guest": "La", "share": 0.3, "nitrogen": 0}, "what": "one cell of amorphous Ga₀.₇La₀.₃O₁.₅", "formula": "Ga31La13O66", "method": "Quenched from the melt with the learned potential PET-MAD, which also gave the vibrations, and relaxed with its cell in r²SCAN (our DFT code). The gap with vibrations is from one snapshot, so its difference from the gap at rest is noisy. A gap is at Γ. It passes over one filled level for every 20 anions, and up to as many empty ones that are spread over fewer than ten atoms. The optical permittivity is from r²SCAN in VASP.", "check_against_measurements": {"summary": "Barriers for holes were compared with 18 photoemission values from three groups, mostly of simple oxides on GaN. A change of insulator within one group's values was 0.63 eV off, against 1.03 eV for predicting no change, but among the metal oxides alone it was hardly better than predicting no change. Barriers for electrons failed the same check (1.6 eV off, no better than no change), and oxynitrides, the interface's own dipole and the other properties are unchecked.", "properties": {"barrier for holes": {"bar": "missed, with an error in a change of 0.63 eV, where 0.5 was allowed and predicting no change gives 1.03", "least_change_taken_as_resolved": "0.65 eV"}}, "failed": {"barrier for electrons": "an error in a change of 1.63 eV, against a bar of 0.50 and 1.60 for predicting no change"}}, "known_limit": "Against 12 measured cases on GaN and SiC, ten of this method's conduction edges were within about 0.8 eV, as often high as low. MgO's was about 3 eV too low, and that of an oxide of Al and Ti 1.5 eV too high. So a change in the barrier for electrons between insulators was no better than predicting none.", "caveats": ["By our own rule, a cell is partly crystallised if its cations' strongest Bragg peak is over half a perfect crystal's. Glassy ones have 0.15 to 0.4 of it, and some lie between.", "The hybrid's gaps of these glasses can miss those of real films by about 2 eV either way. Silica's is 9.9 eV against a measured 8.9 (Afanas'ev and Stesmans, 2000), and MgO's barriers on GaN are 2.3 eV for holes and 0.1 for electrons, against a measured 1.2 and 2.8 (Supardan and colleagues, 2019)."], "quench_ps": 15.0, "partly_crystallised": false, "density_g_cm3": 5.316, "optical_permittivity_zz": 3.584, "gap_ev": {"r2scan": 3.18, "hse06": 4.261, "dielectric_dependent_pbe0": 5.274, "dielectric_dependent_pbe0_with_vibrations": 4.893}, "cations": {"Ga": {"anions_around": 4.355, "median_bond_angstrom": 1.865}, "La": {"anions_around": 7.077, "median_bond_angstrom": 2.517}}, "largest_force_left_ev_angstrom": 0.038, "structure_from_learned_potential": {"lattice_angstrom": [[11.594, 0.0, 0.0], [0.0, 11.594, 0.0], [0.0, 0.0, 11.594]], "sites_fractional": [["O", 0.4984, 0.8366, 0.675], ["Ga", 0.2622, 0.1768, 0.8747], ["O", 0.9925, 0.4402, 0.9548], ["O", 0.593, 0.3712, 0.4945], ["Ga", 0.5895, 0.7867, 0.5526], ["O", 0.6203, 0.0434, 0.0935], ["Ga", 0.0971, 0.8347, 0.9132], ["O", 0.1292, 0.5701, 0.1585], ["O", 0.2281, 0.4956, 0.8818], ["Ga", 0.3652, 0.9428, 0.9512], ["O", 0.1631, 0.0113, 0.6059], ["La", 0.6223, 0.275, 0.327], ["O", 0.7184, 0.4151, 0.7702], ["La", 0.3777, 0.2644, 0.6205], ["O", 0.1238, 0.1614, 0.9681], ["O", 0.6667, 0.2655, 0.9435], ["O", 0.992, 0.9085, 0.9949], ["Ga", 0.3678, 0.4523, 0.9363], ["Ga", 0.3696, 0.7492, 0.3829], ["O", 0.7751, 0.8533, 0.0597], ["O", 0.4127, 0.0564, 0.5712], ["Ga", 0.0485, 0.5669, 0.024], ["Ga", 0.6208, 0.9005, 0.0105], ["O", 0.9149, 0.5174, 0.4624], ["Ga", 0.7184, 0.1638, 0.0511], ["O", 0.9932, 0.164, 0.1901], ["O", 0.9762, 0.1246, 0.5975], ["O", 0.6481, 0.6586, 0.6255], ["Ga", 0.2914, 0.5884, 0.6044], ["Ga", 0.0163, 0.5857, 0.5665], ["O", 0.104, 0.6755, 0.9242], ["O", 0.9203, 0.8768, 0.596], ["La", 0.301, 0.8788, 0.6698], ["O", 0.563, 0.808, 0.1381], ["O", 0.5047, 0.0521, 0.3181], ["La", 0.519, 0.6153, 0.1405], ["O", 0.8556, 0.0895, 0.0121], ["La", 0.0805, 0.4024, 0.7736], ["O", 0.9412, 0.0295, 0.8066], ["Ga", 0.4797, 0.0785, 0.1625], ["O", 0.6962, 0.969, 0.8755], ["Ga", 0.8479, 0.9393, 0.914], ["Ga", 0.1077, 0.1136, 0.4928], ["O", 0.7714, 0.051, 0.2874], ["O", 0.3289, 0.0415, 0.8285], ["O", 0.0749, 0.8381, 0.7524], ["O", 0.0696, 0.8131, 0.2843], ["Ga", 0.171, 0.9368, 0.3072], ["Ga", 0.9728, 0.1431, 0.9161], ["O", 0.3521, 0.6625, 0.252], ["O", 0.5342, 0.4667, 0.291], ["O", 0.0309, 0.9949, 0.4033], ["O", 0.8472, 0.8161, 0.3463], ["Ga", 0.8741, 0.2236, 0.6828], ["La", 0.8177, 0.0522, 0.4787], ["O", 0.3284, 0.6696, 0.7412], ["O", 0.4026, 0.6265, 0.9669], ["O", 0.3642, 0.4563, 0.1068], ["O", 0.8386, 0.2614, 0.394], ["O", 0.9198, 0.2656, 0.8314], ["O", 0.1491, 0.518, 0.6171], ["O", 0.314, 0.9003, 0.3674], ["La", 0.5911, 0.0268, 0.7116], ["Ga", 0.8983, 0.2764, 0.2392], ["O", 0.4987, 0.2371, 0.1657], ["O", 0.5183, 0.2155, 0.7402], ["Ga", 0.3663, 0.2967, 0.1149], ["Ga", 0.0222, 0.9824, 0.677], ["Ga", 0.8051, 0.7106, 0.9935], ["O", 0.3945, 0.2718, 0.4133], ["O", 0.664, 0.9263, 0.5228], ["O", 0.4976, 0.8651, 0.9133], ["O", 0.9236, 0.61, 0.692], ["O", 0.2349, 0.1079, 0.3838], ["O", 0.1462, 0.9949, 0.1651], ["Ga", 0.5917, 0.3274, 0.8174], ["Ga", 0.264, 0.6581, 0.8888], ["Ga", 0.9801, 0.8371, 0.4359], ["La", 0.9766, 0.6212, 0.288], ["O", 0.4965, 0.4522, 0.8453], ["O", 0.2568, 0.8314, 0.9118], ["O", 0.3473, 0.2843, 0.9579], ["La", 0.7965, 0.4244, 0.9574], ["O", 0.1084, 0.2743, 0.454], ["O", 0.2347, 0.256, 0.1931], ["O", 0.3929, 0.4747, 0.5659], ["O", 0.5278, 0.7571, 0.4067], ["O", 0.7426, 0.1497, 0.6426], ["Ga", 0.2672, 0.5315, 0.2181], ["Ga", 0.1387, 0.1459, 0.1312], ["Ga", 0.9305, 0.7631, 0.7178], ["La", 0.6532, 0.8883, 0.2975], ["O", 0.8463, 0.7819, 0.8511], ["O", 0.7668, 0.2889, 0.1476], ["O", 0.9056, 0.6255, 0.0815], ["O", 0.3024, 0.7213, 0.5211], ["O", 0.6806, 0.6136, 0.9743], ["O", 0.3601, 0.0388, 0.0744], ["Ga", 0.9623, 0.3583, 0.4467], ["Ga", 0.2408, 0.2831, 0.3551], ["O", 0.924, 0.3577, 0.6113], ["O", 0.2753, 0.4452, 0.3481], ["Ga", 0.381, 0.0446, 0.4185], ["La", 0.9334, 0.9592, 0.1862], ["Ga", 0.443, 0.4354, 0.4183], ["La", 0.5382, 0.6716, 0.8076], ["O", 0.0537, 0.7051, 0.4758], ["La", 0.7359, 0.4823, 0.5851], ["O", 0.9775, 0.4062, 0.2818], ["O", 0.2167, 0.2568, 0.7465]]}, "structure_after_r2scan": {"lattice_angstrom": [[11.651, -0.03, 0.071], [-0.03, 11.55, -0.035], [0.071, -0.035, 11.66]], "sites_fractional": [["O", 0.499, 0.8379, 0.6794], ["Ga", 0.2632, 0.1777, 0.8742], ["O", 0.9896, 0.4453, 0.9509], ["O", 0.599, 0.3758, 0.487], ["Ga", 0.5885, 0.7875, 0.5558], ["O", 0.6189, 0.0446, 0.092], ["Ga", 0.098, 0.8381, 0.913], ["O", 0.1289, 0.5663, 0.1583], ["O", 0.2257, 0.4962, 0.883], ["Ga", 0.3668, 0.9436, 0.9508], ["O", 0.1652, 0.0119, 0.6056], ["La", 0.6222, 0.2707, 0.3257], ["O", 0.716, 0.4181, 0.7724], ["La", 0.378, 0.2604, 0.6183], ["O", 0.1253, 0.1591, 0.9677], ["O", 0.6641, 0.2672, 0.9439], ["O", 0.9933, 0.9142, 0.9939], ["Ga", 0.3641, 0.4535, 0.938], ["Ga", 0.3681, 0.7486, 0.3846], ["O", 0.7768, 0.8557, 0.0598], ["O", 0.414, 0.0539, 0.5686], ["Ga", 0.0485, 0.5683, 0.0249], ["Ga", 0.6218, 0.9, 0.0118], ["O", 0.9157, 0.5158, 0.4634], ["Ga", 0.717, 0.1652, 0.049], ["O", 0.9922, 0.1628, 0.1858], ["O", 0.9782, 0.1222, 0.5967], ["O", 0.6461, 0.6583, 0.6263], ["Ga", 0.2932, 0.5881, 0.6057], ["Ga", 0.0188, 0.5853, 0.564], ["O", 0.1049, 0.6793, 0.9288], ["O", 0.9235, 0.8738, 0.5963], ["La", 0.3015, 0.8807, 0.6718], ["O", 0.5664, 0.8079, 0.14], ["O", 0.5017, 0.05, 0.316], ["La", 0.5169, 0.6153, 0.1382], ["O", 0.8532, 0.091, 0.0087], ["La", 0.0807, 0.4035, 0.7727], ["O", 0.9426, 0.0288, 0.8055], ["Ga", 0.4784, 0.0784, 0.1616], ["O", 0.6965, 0.9643, 0.8745], ["Ga", 0.8482, 0.9399, 0.9137], ["Ga", 0.1091, 0.1127, 0.4916], ["O", 0.7668, 0.054, 0.2895], ["O", 0.3347, 0.0434, 0.8285], ["O", 0.0764, 0.8381, 0.7528], ["O", 0.0628, 0.8091, 0.2782], ["Ga", 0.1678, 0.9282, 0.3033], ["Ga", 0.9747, 0.1421, 0.9158], ["O", 0.3501, 0.6639, 0.2532], ["O", 0.5332, 0.4727, 0.2883], ["O", 0.035, 0.9911, 0.4025], ["O", 0.8434, 0.8231, 0.3508], ["Ga", 0.8774, 0.2207, 0.6835], ["La", 0.8197, 0.0483, 0.4797], ["O", 0.3287, 0.6691, 0.7421], ["O", 0.3989, 0.6279, 0.9675], ["O", 0.3618, 0.4559, 0.107], ["O", 0.8388, 0.2577, 0.3937], ["O", 0.9242, 0.2641, 0.8298], ["O", 0.1499, 0.519, 0.6165], ["O", 0.3087, 0.8984, 0.3667], ["La", 0.5925, 0.0282, 0.7134], ["Ga", 0.8963, 0.2732, 0.2388], ["O", 0.4969, 0.2374, 0.1661], ["O", 0.5198, 0.2191, 0.7368], ["Ga", 0.3654, 0.2959, 0.1147], ["Ga", 0.0242, 0.9814, 0.6758], ["Ga", 0.8061, 0.7113, 0.9958], ["O", 0.3981, 0.2756, 0.4124], ["O", 0.6638, 0.9275, 0.5262], ["O", 0.498, 0.8627, 0.9183], ["O", 0.9273, 0.6093, 0.6907], ["O", 0.2392, 0.1132, 0.3882], ["O", 0.1452, 0.9937, 0.1662], ["Ga", 0.5893, 0.3298, 0.8199], ["Ga", 0.2629, 0.6599, 0.8892], ["Ga", 0.9783, 0.8348, 0.4351], ["La", 0.9758, 0.6155, 0.286], ["O", 0.4946, 0.454, 0.8492], ["O", 0.2572, 0.835, 0.907], ["O", 0.3472, 0.2843, 0.9587], ["La", 0.7951, 0.4267, 0.9578], ["O", 0.1055, 0.274, 0.4499], ["O", 0.2346, 0.2542, 0.1941], ["O", 0.394, 0.4744, 0.5648], ["O", 0.5245, 0.7619, 0.4114], ["O", 0.7464, 0.1457, 0.6447], ["Ga", 0.2666, 0.5315, 0.2188], ["Ga", 0.1393, 0.1446, 0.1304], ["Ga", 0.9334, 0.7623, 0.7193], ["La", 0.6508, 0.8895, 0.2996], ["O", 0.8511, 0.78, 0.854], ["O", 0.7659, 0.2881, 0.1479], ["O", 0.9046, 0.6262, 0.084], ["O", 0.3019, 0.7217, 0.5232], ["O", 0.6815, 0.6143, 0.9763], ["O", 0.3595, 0.0386, 0.0748], ["Ga", 0.9607, 0.3557, 0.446], ["Ga", 0.2427, 0.2838, 0.3557], ["O", 0.9229, 0.3557, 0.6108], ["O", 0.2753, 0.4459, 0.348], ["Ga", 0.3788, 0.0414, 0.4175], ["La", 0.9319, 0.9593, 0.1851], ["Ga", 0.4462, 0.4377, 0.4172], ["La", 0.5373, 0.6716, 0.8094], ["O", 0.0534, 0.7027, 0.4694], ["La", 0.738, 0.4819, 0.5873], ["O", 0.9735, 0.4047, 0.2806], ["O", 0.219, 0.2584, 0.7476]]}, "run_times": ["r²SCAN and HSE06 on the channel's crystal in our DFT code (4 atoms): 11 s on 16 vCPUs (Intel Xeon).", "melt, quench and vibrations of the glass with PET-MAD, 6 runs (110 atoms): 2,266 to 2,457 s each on 4 vCPUs (AMD EPYC).", "r²SCAN relaxation of the glass in our DFT code, 6 runs (110 atoms): 172 to 294 s each on 16 vCPUs (AMD EPYC, Intel Xeon).", "levels of the glass in our DFT code, once with HSE06 and twice with dielectric-dependent PBE0, 6 runs (110 atoms): 344 to 837 s each on 16 vCPUs (AMD EPYC, Intel Xeon).", "melt and quench of the insulator on the channel with PET-MAD, 10 runs (292 atoms): 1,285 to 3,091 s each on 16 vCPUs (AMD EPYC).", "r²SCAN relaxation of the stack in our DFT code, 10 runs (382 atoms): 382 to 869 s each on 16 vCPUs (Intel Xeon)."]}